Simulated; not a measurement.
{"material": "amorphous SiO₂/largely crystalline HfO₂ with an oxide layer of 75% Pm and 25% Ce", "family": "dipole layers between amorphous silica and largely crystalline hafnia", "design": {"dopant": "Ce", "codopant": "Pm", "share": 75}, "added_cations_1e14_per_cm2": {"Ce": 1.81, "Pm": 5.44}, "method": "Learned potentials made this structure. NEP89 quenched the two films, and PET-MAD relaxed them, and then, with every mass set to 25 u, melted the middle of the stack at 5000 K, held it at 3200 K for 4.5 ps, cooled it to 1400 K in 9 ps and then to 100 K, and relaxed it. r²SCAN in our DFT code at 500 eV (PAW, Γ point, dipole correction) then relaxed it for up to 12 steps, towards 0.12 eV/Å. Atoms tagged 0 stayed where the potentials put them, and those tagged 2 moved as one body. The undoped stacks' and crystalline oxides' values were calculated beforehand in our DFT code, with the same PAW files. A threshold shift is the vacuum step of a blank, which is the same stack with a layer of HfO₂, less this stack's. The learned potential is poor for open 4f shells, so it melted La in place of Pm, and only the DFT relaxation tells the two apart. There Pm is trivalent, with its 4f electrons held in the core, so their levels are left out of the gap.", "check_against_measurements": "This method missed its check: for six elements, differences between mean shifts were 0.32 V off, where 0.25 was allowed and predicting no change gives 0.44. That supports a large change's direction, and not its size. The other quantities are unchecked. No measured shift was compared for Ce. No measured shift was compared for Pm.", "limits": "There is no silicon channel, gate metal or fixed charge, and the layer was put at the interface by hand. The potentials have no explicit long-range electrostatics. PET-MAD's energies favour large dipoles more than r²SCAN's do, so it probably exaggerates differences between layers. The slab's free faces can set its gap. The melt's height is fixed by an assumed volume for each oxide, which the added thickness mostly repeats.", "note": "This is one small glass. Its step scatters from glass to glass by 0.6 to 1.2 V, depending on the layer, so only the mean of many is a prediction. A state's shares are as our DFT code divides it among the atoms, and another division would give other shares.", "caution": "Some of these results are doubtful; see the notes after them.", "zero_of_the_shifts": "The blank only adds HfO₂ to HfO₂, which should shift nothing, yet its vacuum step lies 0.26 ± 0.05 V from that of the stack with no layer, for an unknown cause. So the zero of these shifts is unsure by about that much, and those from the blank were mostly more negative than the measured ones.", "threshold_shift_of_all_cells_V": {"mean": -0.546, "standard_error": 0.064, "cells": 127, "mean_from_the_stack_with_no_layer": -0.279}, "r2SCAN": {"vacuum_step_hafnia_less_silica_eV": 0.381, "slab_gap_eV": 0.834, "highest_filled_state_shares": {"O": 0.95, "Si": 0.0, "Hf": 0.04, "Pm": 0.0, "Ce": 0.0}, "lowest_empty_state_shares": {"O": 0.04, "Si": 0.0, "Hf": 0.0, "Pm": 0.0, "Ce": 0.95}, "threshold_shift_V": -2.003, "largest_force_left_eV_per_angstrom": 0.344, "dopants": {"Ce": {"effective_coordination_number": 5.24, "oxygen_bond_angstrom": 2.257, "share_of_its_oxygens_on_Si": 0.36, "share_of_its_oxygens_on_Hf": 0.64}, "Pm": {"effective_coordination_number": 4.84, "oxygen_bond_angstrom": 2.324, "share_of_its_oxygens_on_Si": 0.58, "share_of_its_oxygens_on_Hf": 0.46}}, "Si_O_Si_bridges": 39, "oxygens_on_one_Si": 17, "O_O_bonds": 0}, "structure_from_the_learned_potentials": {"cell_angstrom": [10.5, 10.5, 29.0], "elements": "O Si O Si O O O Si Si Si Si O O O O O O O Si O O O O O O O O Si Si O O O Si Si Si Si O O O O O Si O Si Si O O Si O O O Si Si Si O O Si O O O O O O O O O O Si Si O O Si O O O O Hf O Hf O Hf O O O O O O O Hf O O O O Hf O Hf Hf Hf Hf Hf O O O O O O O O Hf Hf O O O O O O O O Hf Hf O O Hf O Hf O O Hf O Hf O Hf O O Hf O Hf O Hf Hf O Hf O O O Pm Pm O O O O O O O Ce Pm O Pm Pm O O Ce O O Pm", "tags": "111000110111011110001100110111010010110011110001111000000001000001000001122112111111121221121221221122221211112111222112122222222112112122121122111111111111111111111", "positions_angstrom": [[7.176, 4.158, 11.965], [2.39, 3.374, 14.973], [6.752, 3.031, 9.586], [8.991, 2.382, 6.228], [5.299, 9.043, 7.128], [9.316, 6.219, 5.142], [1.342, 3.11, 16.177], [9.001, 1.098, 11.584], [4.609, 7.704, 7.711], [3.784, 5.154, 11.29], [7.365, 4.306, 10.435], [6.208, 8.45, 11.273], [9.418, 9.768, 7.49], [1.74, 9.808, 9.69], [5.733, 5.102, 14.588], [4.886, 6.296, 11.668], [4.045, 5.263, 9.652], [3.86, 3.095, 8.016], [1.38, 1.75, 6.588], [6.755, 5.609, 5.135], [4.05, 3.675, 11.831], [4.783, 7.709, 9.308], [10.026, 8.776, 5.142], [5.055, 3.831, 5.876], [5.691, 0.68, 13.93], [8.469, 1.174, 10.014], [8.08, 2.36, 7.582], [5.707, 7.137, 10.534], [1.992, 5.907, 13.647], [2.711, 7.369, 13.897], [10.437, 7.407, 7.34], [9.565, 2.498, 12.161], [5.292, 5.45, 5.809], [2.692, 6.386, 6.16], [2.539, 0.669, 9.27], [8.342, 5.941, 8.768], [6.797, 5.881, 9.81], [8.874, 4.809, 9.812], [0.071, 2.704, 6.501], [8.96, 0.892, 5.524], [1.894, 4.057, 9.502], [1.914, 8.833, 13.612], [2.342, 5.517, 12.047], [0.629, 9.406, 10.81], [9.948, 10.167, 5.992], [8.339, 5.241, 7.328], [8.464, 3.611, 5.31], [7.448, 1.677, 8.89], [10.407, 0.25, 11.352], [1.151, 8.612, 12.119], [2.832, 4.966, 14.72], [4.161, 2.634, 6.494], [5.199, 0.071, 7.643], [8.218, 5.172, 5.708], [0.951, 0.298, 5.989], [2.693, 2.35, 5.822], [10.4, 7.28, 5.709], [2.547, 5.174, 7.253], [3.906, 0.121, 8.621], [10.14, 8.515, 9.854], [8.208, 7.57, 8.609], [5.4, 6.366, 7.176], [3.919, 6.022, 5.125], [6.625, 0.3, 8.35], [1.715, 1.569, 8.151], [2.918, 1.344, 10.672], [4.995, 1.237, 6.516], [9.597, 8.398, 8.34], [3.162, 4.442, 8.58], [3.12, 7.67, 7.054], [1.366, 6.71, 5.308], [6.839, 4.877, 15.768], [5.416, 4.572, 18.396], [1.902, 9.767, 23.87], [1.903, 6.27, 23.875], [7.913, 4.611, 18.254], [4.017, 4.464, 19.75], [1.9, 2.767, 23.871], [7.622, 10.438, 14.536], [0.097, 7.717, 17.972], [6.812, 9.839, 18.428], [2.945, 6.388, 19.863], [2.602, 7.166, 17.178], [5.472, 6.341, 20.262], [2.979, 9.654, 19.412], [4.307, 4.52, 21.861], [2.86, 1.24, 17.749], [9.557, 4.525, 21.86], [3.053, 8.018, 23.446], [7.889, 1.07, 18.215], [0.182, 9.73, 20.148], [9.56, 8.017, 21.862], [0.93, 9.01, 14.874], [3.049, 1.018, 23.443], [6.828, 1.02, 22.058], [1.419, 6.109, 18.527], [0.467, 9.768, 22.341], [5.718, 6.269, 22.345], [4.11, 8.054, 19.812], [9.391, 8.087, 19.699], [9.554, 1.024, 21.858], [1.582, 4.52, 22.056], [9.593, 9.772, 23.809], [9.591, 2.772, 23.811], [8.265, 6.334, 20.044], [9.595, 6.269, 23.817], [8.388, 5.063, 15.263], [5.246, 7.944, 18.15], [4.005, 0.994, 19.639], [9.32, 4.524, 19.755], [6.832, 4.521, 22.055], [0.266, 6.277, 20.216], [0.239, 2.795, 20.151], [6.504, 10.06, 16.288], [4.303, 1.019, 21.861], [7.154, 6.269, 23.874], [4.344, 9.77, 23.819], [2.66, 4.493, 18.208], [6.769, 2.869, 18.473], [8.299, 1.02, 23.443], [5.48, 9.778, 20.133], [4.344, 6.267, 23.814], [8.303, 8.018, 23.445], [1.587, 8.019, 22.055], [3.05, 4.517, 23.445], [7.151, 2.771, 23.872], [6.834, 8.018, 22.057], [5.714, 2.77, 22.345], [7.153, 9.768, 23.872], [9.393, 1.018, 19.689], [3.128, 9.861, 13.278], [5.715, 9.768, 22.346], [0.179, 1.135, 18.109], [8.337, 8.638, 14.538], [0.464, 2.77, 22.342], [7.883, 8.06, 18.167], [8.301, 4.52, 23.444], [1.578, 1.019, 22.054], [1.451, 2.774, 18.338], [0.466, 6.27, 22.345], [5.44, 2.72, 20.161], [6.757, 6.296, 18.657], [4.309, 8.025, 21.864], [4.341, 2.769, 23.813], [2.891, 2.666, 19.896], [1.359, 2.967, 11.356], [5.613, 3.234, 13.449], [3.657, 9.355, 16.14], [3.764, 2.535, 15.012], [0.438, 5.85, 14.008], [1.497, 3.026, 13.656], [7.853, 0.406, 12.464], [6.646, 3.319, 16.302], [8.886, 1.271, 15.069], [4.325, 7.221, 16.114], [4.856, 10.214, 11.96], [8.207, 9.79, 19.932], [1.49, 9.739, 17.489], [9.586, 7.232, 15.506], [0.129, 4.541, 18.182], [5.392, 1.078, 18.155], [4.582, 0.707, 16.045], [6.46, 6.255, 16.598], [8.209, 2.798, 19.962], [9.779, 3.228, 14.655]]}, "structure_after_r2SCAN": {"cell_angstrom": [10.5, 10.5, 29.0], "elements": "O Si O Si O O O Si Si Si Si O O O O O O O Si O O O O O O O O Si Si O O O Si Si Si Si O O O O O Si O Si Si O O Si O O O Si Si Si O O Si O O O O O O O O O O Si Si O O Si O O O O Hf O Hf O Hf O O O O O O O Hf O O O O Hf O Hf Hf Hf Hf Hf O O O O O O O O Hf Hf O O O O O O O O Hf Hf O O Hf O Hf O O Hf O Hf O Hf O O Hf O Hf O Hf Hf O Hf O O O Pm Pm O O O O O O O Ce Pm O Pm Pm O O Ce O O Pm", "tags": "111000110111011110001100110111010010110011110001111000000001000001000001122112111111121221121221221122221211112111222112122222222112112122121122111111111111111111111", "positions_angstrom": [[7.221, 4.164, 11.966], [2.44, 3.406, 14.627], [6.831, 2.933, 9.666], [8.991, 2.382, 6.228], [5.299, 9.043, 7.128], [9.316, 6.219, 5.142], [1.352, 2.971, 15.722], [9.135, 1.094, 11.345], [4.609, 7.704, 7.711], [3.813, 5.148, 11.224], [7.432, 4.276, 10.444], [6.188, 8.481, 11.227], [9.418, 9.768, 7.49], [1.738, 9.728, 9.537], [5.672, 5.211, 14.293], [4.942, 6.258, 11.63], [4.083, 5.266, 9.593], [3.86, 3.095, 8.016], [1.38, 1.75, 6.588], [6.755, 5.609, 5.135], [4.053, 3.649, 11.709], [4.777, 7.708, 9.304], [10.026, 8.776, 5.142], [5.055, 3.831, 5.876], [5.752, 0.797, 13.448], [8.753, 1.138, 9.741], [8.08, 2.36, 7.582], [5.728, 7.137, 10.521], [2.041, 5.98, 13.48], [2.857, 7.397, 13.727], [10.437, 7.407, 7.34], [9.648, 2.524, 11.895], [5.292, 5.45, 5.809], [2.692, 6.386, 6.16], [2.513, 0.611, 9.221], [8.342, 5.941, 8.768], [6.825, 5.863, 9.791], [8.902, 4.795, 9.781], [0.071, 2.704, 6.501], [8.96, 0.892, 5.524], [1.881, 4.092, 9.459], [2.088, 8.878, 13.479], [2.378, 5.58, 11.903], [0.695, 9.368, 10.74], [9.948, 10.167, 5.992], [8.339, 5.241, 7.328], [8.464, 3.611, 5.31], [7.514, 1.636, 8.873], [10.567, 0.264, 11.275], [1.314, 8.611, 12.008], [2.867, 5.013, 14.547], [4.161, 2.634, 6.494], [5.199, 0.071, 7.643], [8.218, 5.172, 5.708], [0.951, 0.298, 5.989], [2.693, 2.35, 5.822], [10.4, 7.28, 5.709], [2.547, 5.174, 7.253], [3.906, 0.121, 8.621], [10.136, 8.496, 9.853], [8.208, 7.57, 8.609], [5.4, 6.366, 7.176], [3.919, 6.022, 5.125], [6.625, 0.3, 8.35], [1.715, 1.569, 8.151], [2.913, 1.242, 10.634], [4.995, 1.237, 6.516], [9.597, 8.398, 8.34], [3.162, 4.442, 8.58], [3.12, 7.67, 7.054], [1.366, 6.71, 5.308], [7.025, 4.908, 15.183], [5.622, 4.546, 17.649], [2.133, 9.655, 23.194], [2.134, 6.157, 23.198], [8.128, 4.497, 17.582], [4.256, 4.347, 19.085], [2.131, 2.654, 23.195], [7.738, 10.379, 14.052], [0.354, 7.547, 17.319], [6.998, 9.706, 17.798], [3.124, 6.158, 19.388], [3.07, 7.166, 17.056], [5.664, 6.215, 19.582], [3.201, 9.553, 18.864], [4.538, 4.407, 21.185], [3.022, 1.073, 17.139], [9.788, 4.413, 21.184], [3.284, 7.906, 22.77], [8.062, 0.949, 17.536], [0.418, 9.582, 19.418], [9.791, 7.905, 21.185], [1.131, 9.136, 14.725], [3.28, 0.905, 22.767], [7.059, 0.908, 21.381], [1.664, 5.973, 17.958], [0.698, 9.655, 21.665], [5.949, 6.157, 21.669], [4.255, 7.862, 19.106], [9.631, 7.97, 19.049], [9.784, 0.912, 21.182], [1.813, 4.407, 21.38], [9.824, 9.659, 23.133], [9.822, 2.66, 23.135], [8.472, 6.228, 19.408], [9.826, 6.157, 23.14], [8.531, 5.054, 14.577], [5.582, 7.858, 17.552], [4.228, 0.854, 19.017], [9.519, 4.407, 19.11], [7.063, 4.408, 21.379], [0.46, 6.176, 19.567], [0.425, 2.683, 19.511], [6.532, 9.883, 15.674], [4.534, 0.906, 21.185], [7.385, 6.156, 23.198], [4.575, 9.658, 23.142], [2.876, 4.354, 17.559], [6.973, 2.75, 17.801], [8.53, 0.907, 22.766], [5.691, 9.677, 19.458], [4.575, 6.154, 23.138], [8.534, 7.906, 22.769], [1.818, 7.906, 21.379], [3.28, 4.404, 22.769], [7.382, 2.659, 23.196], [7.065, 7.905, 21.381], [5.945, 2.658, 21.668], [7.384, 9.656, 23.195], [9.555, 0.895, 19.031], [3.299, 9.905, 13.118], [5.946, 9.656, 21.67], [0.369, 0.996, 17.511], [8.596, 8.67, 14.036], [0.695, 2.657, 21.666], [8.203, 7.978, 17.476], [8.532, 4.407, 22.768], [1.809, 0.906, 21.378], [1.635, 2.632, 17.791], [0.697, 6.158, 21.669], [5.682, 2.656, 19.462], [7.006, 6.195, 18.049], [4.54, 7.912, 21.188], [4.572, 2.656, 23.137], [3.126, 2.543, 19.274], [1.401, 2.858, 11.172], [5.624, 3.194, 13.281], [3.813, 9.123, 15.704], [3.796, 2.548, 14.625], [0.519, 6.031, 13.885], [1.503, 3.218, 13.318], [7.886, 0.39, 12.03], [6.867, 3.293, 15.55], [8.974, 1.217, 14.572], [4.606, 7.097, 15.625], [4.868, 10.305, 11.647], [8.409, 9.667, 19.286], [1.646, 9.59, 17.083], [9.496, 7.167, 15.24], [0.34, 4.438, 17.59], [5.567, 0.996, 17.486], [4.566, 0.54, 15.49], [6.904, 6.333, 15.99], [8.4, 2.677, 19.275], [9.84, 3.172, 14.316]]}, "notes_on_the_results": {"known_limit": "Where our DFT code holds a lanthanide's 4f shell in the core, it uses pslibrary's PAW files with an added f projector. That projector was set by agreement with VASP, so a repeat in VASP isn't wholly independent. "}, "run_times": ["melt and quench of 2 cells with the learned potential PET-MAD, 64 runs (165 atoms): 2,588 to 6,067 s each on 4 vCPUs (AMD EPYC, Intel Xeon).", "r²SCAN relaxation in our DFT code, 128 runs (165 atoms): 529 to 2,604 s each on 16 vCPUs (AMD EPYC, Intel Xeon).", "HSE06 single point in our DFT code, 4 runs (165 atoms): 817 to 1,322 s each on 16 vCPUs (AMD EPYC, Intel Xeon)."]}